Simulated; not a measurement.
{"fragment": "Ni(NO)", "formula": "NiNO", "face": "NiSi₂(111)", "about": "Part of a network of reactions for the thermal atomic layer deposition of NiSi2 on itself. The slab was cut from the crystal at rev-vdW-DF2's lattice (a = 5.437 Å), and is 10.9 Å thick, with its lowest 50% of atoms held and Si outermost. In rev-vdW-DF2 it had the lowest surface energy of 18 endings of 9 low-index faces that aren't polar, each in its smallest cell, at chemical potentials midway between those of the film's equilibria with its two neighbouring solids. In rev-vdW-DF2's tests of this slab with Cl, CO and an adatom, a finer k-mesh than the energies' moved an energy of adsorption by up to 0.02 eV (2.5%), a wider cell (where the site was the same) by 0.009 eV (1.1%), and more held layers by 0.01 eV (1.2%), where the percentages are of those energies' mean size.", "method": "Plane-wave PAW DFT. rev-vdW-DF2 made the structures and vibrations, from starts that learned potentials proposed, and r²SCAN+rVV10, optB88-vdW and RPBE are single points on those structures. optB88-vdW is close kin to rev-vdW-DF2, so their agreement shows little, and RPBE has no dispersion, so it binds large fragments too weakly. A star marks what is adsorbed. Each fragment is alone in its cell on a clean face, where a film that grows is crowded and rough. Energies are electronic, with no zero-point energy unless they say so. The slab is Ni36Si72, with its lowest 54 atoms held, in a cell of 1.15 nm² by 27.5 Å, with a dipole correction. Its k-mesh is 2×2 shifted for structures and 3×3 shifted for energies, which are extrapolated from a Gaussian smearing of 0.2 eV. Each energy had a search for lower electronic states. rev-vdW-DF2's also tested for a magnet, and the other methods have spin only where it found one. Free molecules and solids were relaxed in rev-vdW-DF2 too, in cells and meshes of their own, and each method has one cutoff for them and the slab. Atoms count as bonded within 1.22 times the sum of their covalent radii plus 0.1 Å, and hollows of different stacking aren't told apart. Wavenumbers are with the slab held still, so by the reduced mass the stretch of a bond to one of its atoms is too low, by up to about half where that atom is much the lighter.", "search": "The learned potential PET-MAD relaxed 112 starts, which were made by docking it at random sites. It then tried 64 changes to the lowest. Another learned potential relaxed 144 more starts. DFT relaxed 5 of the proposed structures.", "known_errors": ["Against 9 binding energies of H, O and small molecules on Ru, Rh and Ir, derived from measurements, the mean absolute error was 0.33 eV (29% of the mean size) in rev-vdW-DF2, 0.49 (43%) in r²SCAN+rVV10, 0.33 (29%) in optB88-vdW and 0.29 (25%) in RPBE. In rev-vdW-DF2, all of them were too strong. RPBE's error is mostly that of NH₃ and two alkanes, which it binds too weakly or not at all. In rev-vdW-DF2, 7 differences between them of over 0.2 eV (0.61 on average) were 25% off, and 100% had the right sign. So rev-vdW-DF2 missed our pass mark (0.2 eV and 25%, with differences under 50% off and 85% right in sign). Trends between faces are barely tested. No measured case had a halogen, a precursor or a large ligand, or was on Mo or a compound.", "In all 26 whole reactions that were checked against tabulated enthalpies (of metal halides, carbonyls and RuO₄), all four methods put the way from the gaseous precursor to the film too far uphill, by a mean 1.6 to 1.9 eV a molecule (47% to 57% of the mean size). Their spread doesn't show this error, and how it's shared among the steps is unknown.", "A random 75 early fragments were searched again, about three times as hard and from another seed. In rev-vdW-DF2 that found a state over 0.1 eV lower (3% of a mean formation energy) in 6 of them, by at most 0.8 eV. The larger ones among them had had about 50 to 65 starts on PET-MAD, where later ones have 112."], "first_starts_that_became_something_else_on_PET-MAD": {"Ni* + NO*": 1}, "formation_energy_eV": {"reaction": "Ni(solid) + NH3(g) + H2O(g) → Ni(NO)* + 2.5 H2(g)", "rev-vdW-DF2": 2.49, "r²SCAN+rVV10": 2.83, "optB88-vdW": 2.46, "RPBE": 2.59, "range": "0.37 eV, 14% of their mean size (0.37 eV without RPBE)", "signs": "agree"}, "in_rev-vdW-DF2": {"bonded": "Ni to 3 Ni and 4 Si", "bonds_to_the_slab_Å": {"Ni1–Si(s)": [2.39, 2.4, 2.42, 2.43], "Ni1–Ni(s)": [2.68, 2.69, 2.69]}, "own_bonds_Å": {"Ni1–N2": 1.7, "N2–O3": 1.16}, "bader_charge_e": -0.06, "bader_charges_e": {"Ni1": 0.16, "N2": 0.13, "O3": -0.35}, "work_function_eV": {"clean": 4.74, "with_it": 4.63}, "d_band_centre_of_the_bonded_atoms_when_clean_eV": -2.67, "largest_move_of_a_slab_atom_Å": 0.15, "wavenumbers_cm-1": "32 37 127 145 154 265 277 512 1783", "poses_and_their_eV_above_it_on_the_structures_mesh": [["Ni to 3 Ni and 4 Si", 0.0], ["Ni to 3 Ni and 4 Si; N to 1 Si", 0.09], ["Ni to 3 Ni and 4 Si; N to 1 Ni and 1 Si; O to 1 Si", 0.31]], "structure_Å": "Ni1 0.00 0.00 0.83; N2 -0.24 -0.13 2.51; O3 -0.73 -0.42 3.52; Si(s) 0.01 0.01 -1.59; Ni(s) -1.88 -1.08 -0.74; Ni(s) 1.91 -1.07 -0.73; Ni(s) 0.02 2.19 -0.72; Si(s) 0.02 -2.24 0.00; Si(s) -1.94 1.14 0.00; Si(s) 1.98 1.15 0.02"}, "run_times": ["a search for a fragment's poses with the learned potential PET-MAD (111 atoms): 554 s on 16 vCPUs (AMD EPYC).", "relaxations with a learned potential, and not DFT (111 atoms): 28 s on one shared H100.", "rev-vdW-DF2 relaxation of a slab, 6 runs (108 to 111 atoms): 33 to 177 s each on 16 vCPUs (AMD EPYC).", "rev-vdW-DF2 single point on a slab, with a search for lower electronic states, 4 runs (108 to 111 atoms): 26 to 381 s each on 16 vCPUs (AMD EPYC).", "r²SCAN+rVV10 single point on a slab, with a search for lower electronic states, 2 runs (108 to 111 atoms): 128 to 177 s each on 16 vCPUs (AMD EPYC).", "optB88-vdW single point on a slab, with a search for lower electronic states, 2 runs (108 to 111 atoms): 43 to 47 s each on 16 vCPUs (AMD EPYC).", "RPBE single point on a slab, with a search for lower electronic states, 2 runs (108 to 111 atoms): 45 to 67 s each on 16 vCPUs (AMD EPYC).", "rev-vdW-DF2 force constants of an adsorbate by finite differences in the DFT code (111 atoms): 380 s on 16 vCPUs (AMD EPYC)."]}